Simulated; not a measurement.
{"formula": "ZrCo4Zn", "space_group": "F-43m", "property": "relaxed structure and formation energy", "method": {"name": "r²SCAN", "program": "dft", "known_error": "On magnetic metals in our tests, it missed measured formation enthalpies by 0.08 eV per atom and volumes by 2% on average. Its competing phases and elements may have used one too. Put on one zero, their energies agreed within 0.13 meV per atom in nine of ten, but about one magnetic run in fifty ended in another state."}, "notes": ["A learned potential took the relaxation's first steps, and DFT finished it. No distortion of lower symmetry was looked for, except any that an order of spins or orbitals brings, so the crystal may be unstable against one.", "The hull is built from a list of measured and predicted phases of these elements, in the same method. Most of those were relaxed by a learned potential and then loosely by DFT, which in a few left the potential's cell as it was.", "In our tests the cohesive energies of 22 transition metals missed by 0.4 eV per atom on average, and a compound carries its elements' errors in proportion.", "The states at the Fermi level are averaged over about 0.1 eV.", "The formation energy is relative to ω-Zr (lower in r²SCAN than its usual form), ferromagnetic fcc Co (lower in r²SCAN than its usual form) and hcp Zn.", "Our list of phases has no other structure of this formula, so none was compared.", "r²SCAN puts the magnetic metals Cr, Fe and Co too low in energy beside many of their compounds, so one that has been made can seem unstable, most of all where that element is among its competing phases. In our tests, the formation energies of CoSb, Co₂P, Zr₂Co, HfCo₂, FeGe, FeSi and Cr₃Si lay about 0.1 to 0.2 eV per atom above measured ones, but those of Pt's alloys with Cr or Fe (CrPt₃, FePt, FePt₃ and Fe₃Pt) lay about as far below.", "r²SCAN can give a metal moments that are too large, or that the real one lacks, and can choose the wrong order."], "structure": {"cell": {"a": 6.778}, "sites": [["Zr", "4a", 0, 0, 0], ["Co", "16e", 0.6252, 0.6252, 0.6252], ["Zn", "4c", 0.25, 0.25, 0.25]], "relaxed_in": "r²SCAN", "before_relaxation": {"source": "a calculated one, made by putting other elements into a structure from the Materials Project or the Crystallography Open Database and relaxing it with the learned potential PET-OMat", "space_group": "F-43m", "cell": {"a": 6.76}, "sites": [["Zr", "4a", 0, 0, 0], ["Co", "16e", 0.6243, 0.6243, 0.6243], ["Zn", "4c", 0.25, 0.25, 0.25]]}}, "values": {"formation_energy_eV_per_atom": -0.167, "energy_above_hull_meV_per_atom": 14, "cohesive_energy_eV_per_atom": 4.51, "band_gap_eV": 0.0, "states_at_fermi_level_per_eV_per_atom": 1.15, "unenhanced_sommerfeld_coefficient_mJ_per_K2_per_mol_of_atoms": 2.71, "density_g_per_cm3": 8.37, "volume_Å3_per_atom": 12.98, "magnetic_order": "ferromagnetic", "kind_of_order_is_decided_in_this_method": true, "net_moment_μB_per_formula_unit": 5.61, "dimensions_of_bonding": 3, "is_polar": false, "nearest_neighbours_Å": {"Co–Co": 2.39, "Co–Zn": 2.81, "Zr–Co": 2.81}, "neighbours": {"Zr": "12 Co at 2.81 Å and 4 Zn at 2.94 Å", "Co": "6 Co (3 at 2.39 and 3 at 2.40 Å), 3 Zr at 2.81 Å and 3 Zn at 2.81 Å [icosahedron]", "Zn": "12 Co at 2.81 Å and 4 Zr at 2.94 Å"}, "lowest_mixture_of_other_formulas": [{"formula": "Zr6Co23", "space_group": "Fm-3m", "share_of_atoms": 0.765, "formation_energy_eV_per_atom": -0.195, "structure_is_from": "the Materials Project"}, {"formula": "ZrCo2Zn20", "space_group": "Fd-3m", "share_of_atoms": 0.192, "formation_energy_eV_per_atom": -0.161, "structure_is_from": "the Materials Project"}, {"formula": "Co", "share_of_atoms": 0.043}], "energy_above_that_mixture_meV_per_atom": 14}, "notes_on_the_results": {"notes": ["The relaxed crystal is itself among the listed phases, one built by analogy with a form of ZrNi₄Zn."]}, "run_times": {"relaxation_and_ground_state": ["r²SCAN single point, 2 runs (6 atoms, spin-polarised): 14 s (8×8×8 k-mesh, light settings) and 23 s (5×5×5 k-mesh) on 4 vCPUs.", "r²SCAN relaxation (6 atoms, 8×8×8 k-mesh, spin-polarised, 6 steps): 15 s on 4 vCPUs (AMD EPYC).", "r²SCAN relaxation, 3 runs (spin-polarised): from 12 s (12 atoms, 256 k-points, 6 steps) to 32 s (12 atoms, 256 k-points, 7 steps) on 16 vCPUs, summing to 59 s.", "r²SCAN single point, 9 runs: from 4 s (6 atoms, 8×8×8 k-mesh, light settings) to 27 s (12 atoms, 256 k-points, spin-polarised, light settings) on 4 vCPUs (AMD EPYC), summing to 2.0 min.", "r²SCAN single point, 2 runs (12 atoms, spin-polarised): 18 s (578 k-points) and 21 s (784 k-points) on 16 vCPUs (AMD EPYC).", "r²SCAN single point with band energies (6 atoms, 11×11×11 k-mesh, bands at 108 k-points, spin-polarised): 19 s on 4 vCPUs (AMD EPYC).", "Together these used 39 vCPU-minutes."]}}